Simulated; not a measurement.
{"formula": "C2HO2Br3", "space_group": "C2/c", "property": "effective masses", "method": {"name": "r²SCAN+rVV10 without spin–orbit coupling or phonons, as the bare bands' conductivity masses, averaged over each edge's carriers at 300 K", "program": "The DFT code and BoltzTraP2 26.3.1"}, "notes": ["A carrier's mass is the harmonic mean over directions.", "The distance to the next band is the least at one k-point, among the states within 0.1 eV of the edge.", "Values are capped at 50 mₑ. A heavier mass is only rough, and the interpolation's noise can make it far too light.", "Coordinates of k are in the reciprocal axes of the conventional cell.", "The remaining notes are on the crystal's structure and ground state.", "In a crystal of molecules, the gap in r²SCAN+rVV10 was typically 35 to 45% narrower than by G₀W₀ in our tests."], "values": {"electron_mass_mₑ": 3.6, "electron_masses_by_direction_mₑ": {"at 3° from the normal to the bc plane": 2.0, "along b": 5.0, "at 3° from c": 7.4}, "electron_density_of_states_mass_mₑ": 4.5, "effective_density_of_conduction_states_at_300_K_per_cm3": 2.4e+20, "conduction_bottom_at": "near k = (1, 0.14, 0)", "distance_to_the_next_conduction_band_eV": 0.0, "hole_mass_mₑ": 8.2, "hole_masses_by_direction_mₑ": {"along b": 3.6, "at 2° from a": 13, "at 2° from the normal to the ab plane": "over 50"}, "hole_density_of_states_mass_mₑ": 13, "effective_density_of_valence_states_at_300_K_per_cm3": 1.2e+21, "valence_top_at": "near k = (0, 0.57, 0)", "distance_to_the_next_valence_band_eV": 0.0}, "structure": {"cell": {"a": 11.149, "b": 5.73, "c": 19.329, "beta": 103.24}, "sites": [["C", "8f", 0.0603, 0.2393, 0.0653], ["C", "8f", 0.1059, 0.4194, 0.1243], ["H", "8f", 0.1122, -0.0053, 0.0138], ["O", "8f", 0.0498, 0.2116, 0.4596], ["O", "8f", 0.1488, 0.1214, 0.0483], ["Br", "8f", 0.0232, 0.359, 0.8713], ["Br", "8f", 0.1482, 0.2366, 0.2117], ["Br", "8f", 0.2505, 0.418, 0.6089]], "relaxed_in": "r²SCAN+rVV10", "starting_structure": "a measured one from the Crystallography Open Database"}, "ground_state": {"method": "r²SCAN+rVV10", "program": "dft", "energy_above_hull_meV_per_atom": 170, "magnetic_order": "none"}, "notes_on_the_results": {"notes": ["Holes, whose edge lies at a point near k = (0, 0.57, 0): 3.56 mₑ along b, 13.0 at 2° from a and 110 at 2° from the normal to the ab plane, with a harmonic mean of 8.17. Their density-of-states mass, with all bands and valleys, is 13.1 mₑ. At the edge's own wavevector, the next band lies 0.02 eV lower. Among the states within 0.1 eV of the edge, that vertical distance falls to zero."], "on_the_method": {"known_error": "We have no test on crystals of molecules or on bands as narrow as its electrons' and holes', whose masses depend strongly on the functional, and whose real carriers often hop as small polarons."}}, "run_times": {"this_property": ["r²SCAN+rVV10 single point with band energies, 6 runs (32 atoms, 15 k-points): from 6 s (bands at 2 k-points) to 61 s (bands at 320 k-points) on 16 vCPUs (AMD EPYC), summing to 2.9 min.", "BoltzTraP2, band interpolation and Boltzmann transport (32 atoms, 16 bands, 344 irreducible k-points): 7 s on 4 vCPUs (AMD EPYC).", "Together these used 47 vCPU-minutes."]}}